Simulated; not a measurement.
{"formula": "Cu2CdSiSe2S2", "space_group": "C2", "property": "spontaneous polarisation and its reversal", "method": {"name": "r²SCAN, with a search for a non-polar structure from which the Berry phase could be followed, at 0 K", "program": "The DFT code, with our own scripts for that search", "known_error": "The error of these figures isn't known, since our tests against measurement counted no such run."}, "notes": ["Of six far references that were found, DFT was given only the one that a learned potential, PET-OMat, chose after relaxing each itself. No value here is the potential's.", "References were sought only in the crystal's primitive cell. An antipolar order that needs a larger cell wasn't tried, and could lie far lower, even below the crystal.", "The search can miss a real ferroelectric, as in our tests it did NaNO₂, which reverses by turning its groups.", "The remaining notes are on the crystal's structure and ground state.", "r²SCAN puts Cu's and Ag's filled d levels too high, so such a compound's gap is typically 0.6 to 1.1 eV too narrow, and can close."], "caution": "Some of these results are doubtful; see the notes after them.", "structure": {"cell": {"a": 11.878, "b": 5.59, "c": 5.598, "beta": 117.18}, "sites": [["Cu", "4c", 0.2504, 0, 0.2791], ["Cd", "2a", 0, 0.4972, 0], ["Si", "2b", 0, 0.018, 0.5], ["Se", "4c", 0.1342, 0.7866, 0.8546], ["S", "4c", 0.1269, 0.2277, 0.4059]], "relaxed_in": "r²SCAN", "starting_structure": "a calculated one from the Open Quantum Materials Database"}, "values": {"spontaneous_polarisation_μC_per_cm2": null, "switching_barrier_upper_bound_meV_per_atom": null, "polar_well_depth_upper_bound_meV_per_atom": null, "ideal_switching_field_upper_bound_MV_per_cm": null}, "ground_state": {"method": "r²SCAN", "program": "dft", "energy_above_hull_meV_per_atom": 12, "magnetic_order": "none"}, "notes_on_the_results": {"notes": ["This run failed a check, so its figures are only in these notes, as calculated, and aren't given as values. The non-polar structure that was found is so distant that, without a firm path to it, it says little of the polar well.", "No polarisation or barrier is given. The reference is a non-polar structure halfway to the reversed crystal, but it has no gap, or one under 0.15 eV, in r²SCAN (whose gaps are usually too narrow). Each atom is taken straight to a nearby place of its kind in the reversed copy, so routes on which a group turns far, and most on which layers slide, aren't tried.", "Relaxed with its symmetry held, the reference has space group Immm, and came out 802 meV per atom above the crystal.", "With its own axes and origin, it has a = 4.764 Å, b = 4.951 Å and c = 12.414 Å, with Cu at 4i (0, 0, 0.2356), Cd at 2a (0, 0, 0), Si at 2c (0.5, 0.5, 0), Se at 4j (0.5, 0, 0.1662) and S at 4j (0.5, 0, 0.4107).", "The reference lies so high that it says little of how firmly the crystal is polar, and no depth is given for the polar well.", "The search found only far references, which take a large shear, or a shift of over 1.2 Å for some atom or 0.56 Å as a root mean square. A real crystal may well not switch by so long a route."]}, "run_times": {"this_property": ["The learned potential PET-OMat, screening of polarisation-switching paths (8 atoms, 6 paths): 34 s on 4 vCPUs (Intel Xeon).", "r²SCAN relaxation (8 atoms, 64 k-points, 18 steps): 33 s on 4 vCPUs (AMD EPYC).", "r²SCAN relaxation, 2 runs (8 atoms): 14 s (243 k-points, 7 steps) and 21 s (576 k-points, 6 steps) on 16 vCPUs (AMD EPYC).", "Together these used 14 vCPU-minutes."]}}